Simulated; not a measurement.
{"formula": "CsTaSiS5", "space_group": "P-1", "property": "orbital make-up of the electronic states", "method": {"name": "r²SCAN+rVV10, with Löwdin's projections of the states", "program": "our DFT code", "known_error": "In our tests on 61 crystals, our DFT code and VASP agreed within 0.05 eV on a centre and 1 point on a share nine times in ten, but another choice of orbitals often changes a share by 10 to 60% of itself, and typically moves a centre by 0.1 eV, or by 0.3 for an early metal's d and 0.7 for a metal's p."}, "notes": ["Our DFT code projects the states on free atoms' orbitals, made orthogonal by Löwdin's method, and our own script averages over energy, so counts and shares are approximate.", "A shell's centre is the mean energy of the middle 80% of its filled states, over all its element's atoms, and its marks are the means around their 10% and 90% points. Its count includes its share of the bonds, so a formally empty shell has one too.", "Energies are from the valence-band top, and states are counted down to −17 eV. A shell may have gaps between its marks, so its centre is a mean and needn't be a level. Weight in a distant band can pull a mark far out, and the centre too.", "The shares of the highest filled and the lowest empty state are means over any states that are degenerate with them. Those within 0.3 eV can differ, since a flatter band nearby can outweigh that state.", "The rest of the states lies in shells that aren't named, such as most elements' outer s, or in no orbital, as between the atoms. Most metals' empty p shells aren't projected on, so their neighbours' counts and shares take in part of that weight.", "The empty d shell of Cs isn't projected on, so the other atoms' shares take in part of that weight.", "These states are calculated without spin–orbit coupling, which would split Cs 5p and Ta 5d.", "The remaining notes are on the crystal's structure and ground state.", "The gap in r²SCAN+rVV10 is typically 20 to 30% too narrow, by our tests."], "values": {"filled_shells": {"Cs 5p": {"electrons_per_atom": 6.0, "centre_eV": -7.16, "lower_mark_eV": -7.4, "upper_mark_eV": -6.6}, "Ta 5d": {"electrons_per_atom": 3.5, "centre_eV": null, "lower_mark_eV": null, "upper_mark_eV": -1.1}, "Si 3p": {"electrons_per_atom": 2.2, "centre_eV": null, "lower_mark_eV": null, "upper_mark_eV": -2.2}, "S 3p": {"electrons_per_atom": 4.6, "centre_eV": -2.12, "lower_mark_eV": -4.9, "upper_mark_eV": -0.4}}, "shares_within_0.3_eV_of_the_valence_band_top_percent": {"S 3p": 94, "Ta 5d": 2, "Si 3p": 1, "the rest": 3}, "shares_within_0.3_eV_of_the_conduction_band_bottom_percent": {"Ta 5d": 70, "S 3p": 20, "the rest": 10}, "shares_of_the_highest_filled_state_percent": {"S 3p": 95, "Ta 5d": 1, "Si 3p": 1, "the rest": 3}, "shares_of_the_lowest_empty_state_percent": {"Ta 5d": 74, "S 3p": 17, "the rest": 9}}, "structure": {"cell": {"a": 6.984, "b": 7.14, "c": 9.317, "alpha": 113.43, "beta": 90, "gamma": 106.1}, "sites": [["Cs", "2i", 0.0948, 0.3217, 0.1793], ["Ta", "2i", 0.2611, 0.0326, 0.5052], ["Si", "2i", 0.4796, 0.9275, 0.123], ["S", "2i", 0.0682, 0.2607, 0.5337], ["S", "2i", 0.2019, 0.8503, 0.2073], ["S", "2i", 0.2901, 0.1585, 0.7972], ["S", "2i", 0.4275, 0.7534, 0.8687], ["S", "2i", 0.4249, 0.755, 0.5044]], "relaxed_in": "r²SCAN+rVV10", "starting_structure": "a calculated one from the Open Quantum Materials Database"}, "ground_state": {"method": "r²SCAN+rVV10", "program": "our DFT code", "energy_above_hull_meV_per_atom": 0, "magnetic_order": "none"}, "notes_on_the_results": {"notes": ["Part of Ta 5d lies far down, among the s bands, which pull its lower mark down to −9.8 eV, and can pull its centre too, which comes out at −3.29 eV, so neither is given as a value.", "Part of Si 3p lies far down, among the s bands, which pull its lower mark down to −12.7 eV, and can pull its centre too, which comes out at −6.67 eV, so neither is given as a value.", "The highest energy at which Cs 5p holds most of the states is −6.98 eV, with no empty range between that and the next filled states."]}, "run_times": {"this_property": ["Our DFT code, r²SCAN+rVV10 single point with density of states (16 atoms, 48 k-points, 567-point k-mesh for the density of states): 99 s on 16 vCPUs (Intel Xeon)."]}}